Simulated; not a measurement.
{"formula": "Pd5Cu2Si", "space_group": "Pbam", "property": "orbital make-up of the electronic states", "method": {"name": "r²SCAN, with Löwdin's projections of the states", "program": "our DFT code", "known_error": "In our tests on 61 crystals, our DFT code and VASP agreed within 0.05 eV on a centre and 1 point on a share nine times in ten, but another choice of orbitals often changes a share by 10 to 60% of itself, and typically moves a centre by 0.1 eV, or by 0.3 for an early metal's d and 0.7 for a metal's p."}, "notes": ["Our DFT code projects the states on free atoms' orbitals, made orthogonal by Löwdin's method, and our own script averages over energy, so counts and shares are approximate.", "A shell's centre is the mean energy of the middle 80% of its filled states, over all its element's atoms, and its marks are the means around their 10% and 90% points. Its count includes its share of the bonds, so a formally empty shell has one too.", "Energies are from the Fermi level, and states are counted down to −12 eV, or −17 for Si 3p. A shell may have gaps between its marks, so its centre is a mean and needn't be a level. Weight in a distant band can pull a mark far out, and the centre too.", "Densities of states are of both spins, and are converged to about 5%, except beside narrow peaks and in dips. Those at the Fermi level are averaged over about 0.1 eV, so beside a steep edge they take in its tail.", "The rest of the states lies in shells that aren't named, such as most elements' outer s, or in no orbital, as between the atoms. Most metals' empty p shells aren't projected on, so their neighbours' counts and shares take in part of that weight."], "values": {"filled_shells": {"Pd 4d": {"electrons_per_atom": 9.4, "centre_eV": -3.08, "lower_mark_eV": -5.2, "upper_mark_eV": -1.0}, "Cu 3d": {"electrons_per_atom": 9.8, "centre_eV": -2.17, "lower_mark_eV": -3.9, "upper_mark_eV": -1.0}, "Si 3p": {"electrons_per_atom": 2.6, "centre_eV": -4.77, "lower_mark_eV": -6.4, "upper_mark_eV": -1.3}}, "states_at_the_fermi_level_per_eV_per_atom": 0.4, "mean_states_per_eV_per_atom_in_ranges_from_the_fermi_level": {"−1.5 to 0 eV": 1.27, "−0.3 to 0 eV": 0.38, "0 to 0.3 eV": 0.36, "0 to 1.5 eV": 0.3}, "shares_at_the_fermi_level_percent": {"Pd 4d": 45, "Cu 3d": 15, "Si 3p": 14, "the rest": 25}, "states_at_the_fermi_level_per_eV_per_atom_of_its_element": {"Pd 4d": 0.29, "Cu 3d": 0.24, "Si 3p": 0.46}}, "structure": {"cell": {"a": 5.284, "b": 10.125, "c": 4.093}, "sites": [["Pd", "2a", 0, 0, 0], ["Pd", "4g", 0.1066, 0.2719, 0], ["Pd", "4h", 0.1705, 0.6049, 0.5], ["Cu", "4h", 0.1545, 0.8617, 0.5], ["Si", "2c", 0, 0.5, 0]], "relaxed_in": "r²SCAN", "starting_structure": "a calculated one from the Alexandria database"}, "ground_state": {"method": "r²SCAN", "program": "our DFT code", "energy_above_hull_meV_per_atom": 6, "magnetic_order": "none"}, "notes_on_the_results": {"notes": ["Within 1.5 eV of the Fermi level the density of states, per eV and atom and averaged over about 0.1 eV, is highest (2.13) at −1.00 eV. Within 1.5 eV of the Fermi level it is lowest (0.25) at +0.65 eV."]}, "run_times": {"this_property": ["Our DFT code, r²SCAN single point with density of states (16 atoms, 252 k-points, 1,456-point k-mesh for the density of states): 78 s on 16 vCPUs (AMD EPYC)."]}}